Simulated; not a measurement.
{"formula": "Cs2Al2O(AsO4)2", "space_group": "P-1", "property": "band gap", "method": {"name": "HSE06, without phonons or spin–orbit coupling, but for the values that name the coupling", "program": "dft"}, "notes": ["Coordinates of k are in the reciprocal axes of the conventional cell."], "structure": {"cell": {"a": 5.028, "b": 7.25, "c": 8.212, "alpha": 95.26, "beta": 107.07, "gamma": 108.25}, "sites": [["Cs", "2i", 0.2141, 0.801, 0.6538], ["Al", "2i", 0.1659, 0.2329, 0.9751], ["As", "2i", 0.375, 0.6481, 0.2253], ["O", "1a", 0, 0, 0], ["O", "2i", 0.0431, 0.6805, 0.1926], ["O", "2i", 0.2887, 0.3984, 0.1777], ["O", "2i", 0.4017, 0.2492, 0.5745], ["O", "2i", 0.5075, 0.7516, 0.0736]], "relaxed_in": "r²SCAN", "starting_structure": "a calculated one from the Materials Cloud three-dimensional crystals database, as copied in the data set Massive Atomic Diversity"}, "values": {"band_gap_eV": 5.93, "gap_type": "indirect", "valence_top_at": "zone-boundary point k = (−0.5, 0.5, 0.5)", "conduction_bottom_at": "Γ", "least_direct_gap_eV": 5.97, "least_direct_gap_at": "Γ", "band_gap_with_spin_orbit_eV": 5.93}, "ground_state": {"method": "r²SCAN", "program": "dft", "energy_above_hull_meV_per_atom": 0, "band_gap_eV": 4.79, "magnetic_order": "none"}, "notes_on_the_results": {"notes": ["Spin–orbit coupling doesn't change the gap in r²SCAN on this structure, and so is taken not to change HSE06's."], "on_the_method": {"known_error": "In our tests on crystals other than halides to which it gave 4 to 6 eV, HSE06 missed 14 measured band gaps by 0.4 eV on average, nearly always too narrow, and 28 edges of absorption by as much, either way."}}, "run_times": {"this_property": ["HSE06 single point with band energies (15 atoms, 24 k-points, bands at 6 k-points): 17 s on 16 vCPUs (AMD EPYC).", "r²SCAN+SOC single point with band energies (15 atoms, 45 k-points, with a search for the band edges over many further k-points): 13 s on 16 vCPUs (AMD EPYC).", "Together these used 8.0 vCPU-minutes.", "Of these, the runs added for a study of the band edges with spin–orbit coupling (methods run: r²SCAN+SOC) used 3.5 vCPU-minutes.", "A calculation may also rest on runs that weren't added for it."]}}